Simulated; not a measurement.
{"formula": "CaPtAuIn2", "space_group": "P4/nmm", "property": "Bader charges", "method": {"name": "r²SCAN, with Bader's analysis of the density", "program": "our DFT code", "known_error": "In our tests on over 100 crystals, our DFT code's and VASP's mean charges of an element differed by 0.01 e in the median, and by about 0.3 e at most, in perchlorates, where our DFT code's match a calculation with all the electrons."}, "notes": ["Sites are numbered by element in the order of the structure's list, and are given only where an element's atoms differ by 0.05 e or more.", "A Bader charge is not an oxidation state: in a salt it's usually smaller, and in an alloy it also counts how the atoms share the space.", "Our own script averages the atoms' charges, and gives any maximum of the density on a bond between two like atoms of a non-metal or metalloid to those atoms.", "Electrons between the atoms, as in an electride, count as an atom's unless the density has a maximum there.", "The values leave out spin–orbit coupling."], "structure": {"origin_choice": 2, "cell": {"a": 4.452, "c": 11.607}, "sites": [["Ca", "2c", 0.25, 0.25, 0.2604], ["Pt", "2c", 0.25, 0.25, 0.6359], ["Au", "2a", 0.75, 0.25, 0], ["In", "2b", 0.75, 0.25, 0.5], ["In", "2c", 0.25, 0.25, 0.8607]], "relaxed_in": "r²SCAN", "starting_structure": "a calculated one from the Open Quantum Materials Database"}, "values": {"mean_charges_e": {"Ca": 1.47, "Pt": -1.55, "Au": -0.79, "In": 0.44}, "charges_of_unlike_sites_e": {"In1": 0.49, "In2": 0.39}, "mean_basin_volumes_Å3": {"Ca": 15.4, "Pt": 30.4, "Au": 26.9, "In": 21.1}}, "ground_state": {"method": "r²SCAN", "program": "our DFT code", "energy_above_hull_meV_per_atom": 80, "magnetic_order": "none"}, "run_times": {"this_property": ["Our DFT code, r²SCAN single point with Bader charges (10 atoms, 384 k-points): 56 s on 4 vCPUs (Intel Xeon)."]}}